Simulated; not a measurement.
{"formula": "NpPuBr5", "space_group": "P2_1/m", "property": "electric field gradients and quadrupole couplings", "method": {"name": "r²SCAN+rVV10", "program": "dft", "known_error": "In our tests on 74 crystals, none a known magnet or with a U, 83 quadrupole couplings lay typically 10% from the measured ones, but small ones can be far off, and in four salts with nearly degenerate d orbitals Fe's Mössbauer splittings were mostly 1.6 to 3 times too large."}, "notes": ["The gradients are for atoms at rest. Vzz is the tensor's principal value of largest size. A coupling is the size of eQVzz/h, for the isotope's tabulated quadrupole moment Q (Stone, IAEA, INDC(NDS)-0833, 2021). A site's number counts its element's sites in the structure's order.", "Spin–orbit coupling is left out, which can move the gradients at and beside Np and Pu. In our tests it moved some heavy elements' by next to nothing, and Bi's in Bi₂Se₃ by over half.", "The gradients are those of the magnetic state, whose order, uneven filling of the orbitals or slight distortion can give a site a gradient or an asymmetry that the structure's symmetry forbids. Where it makes a site's atoms differ, the largest is given. An NQR line leaves out the hyperfine field of that order, which would split it.", "The remaining notes are on the crystal's structure and ground state.", "A partly filled 5f shell has several states in r²SCAN, and a calculation can end in one that is up to 0.1 eV per atom above the lowest, with another gap and another ranking of the magnetic orders.", "The ground state's moments on neptunium and plutonium are the spins alone, without the orbital moments that spin–orbit coupling brings. The real moments on neptunium and plutonium, and their order, may be quite different, or they may vanish.", "r²SCAN puts the filled 5f levels of neptunium and plutonium too high and the empty ones too low, so the real gap may be much wider than r²SCAN's, as it was by 1.5 to 2 eV in our tests of three dioxides.", "The ground state's two gaps alone don't show whether spin–orbit coupling has inverted the bands.", "r²SCAN+rVV10 can choose the wrong magnetic order, or give one to a crystal that really has none."], "caution": "Some of these results are doubtful; see the notes after them.", "structure": {"cell": {"a": 7.839, "b": 4.098, "c": 13.45, "beta": 89.16}, "sites": [["Np", "2e", 0.0709, 0.25, 0.1577], ["Pu", "2e", 0.5683, 0.25, 0.6558], ["Br", "2e", 0.1716, 0.25, 0.7748], ["Br", "2e", 0.1476, 0.25, 0.3725], ["Br", "2e", 0.4464, 0.25, 0.1781], ["Br", "2e", 0.6624, 0.25, 0.4326], ["Br", "2e", 0.8064, 0.25, 0.9895]], "relaxed_in": "r²SCAN+rVV10", "starting_structure": "a calculated one from the Alexandria database"}, "values": {"sites": {"Np": {"Vzz_1e21_V_per_m2": null}, "Pu": {"Vzz_1e21_V_per_m2": null}, "Br1": {"Vzz_1e21_V_per_m2": -13.2, "asymmetry": 0.69, "Vzz_axis": "at 89° to its shortest bond (to Np)", "isotope": "79Br", "quadrupole_coupling_size_MHz": 98.7, "highest_NQR_line_MHz": 53.1}, "Br2": {"Vzz_1e21_V_per_m2": -4.5, "asymmetry": 0.22, "Vzz_axis": "at 60° to its shortest bond (to Np)", "isotope": "79Br", "quadrupole_coupling_size_MHz": 33.6, "highest_NQR_line_MHz": 16.9}, "Br3": {"Vzz_1e21_V_per_m2": -5.15, "asymmetry": 0.31, "Vzz_axis": "at 61° to its shortest bond (to Np)", "isotope": "79Br", "quadrupole_coupling_size_MHz": 38.4, "highest_NQR_line_MHz": 19.5}, "Br4": {"Vzz_1e21_V_per_m2": -5.75, "asymmetry": 0.64, "Vzz_axis": "at 66° to its shortest bond (to Pu)", "isotope": "79Br", "quadrupole_coupling_size_MHz": 43.0, "highest_NQR_line_MHz": 22.9}, "Br5": {"Vzz_1e21_V_per_m2": -6.14, "asymmetry": 0.96, "Vzz_axis": "along a", "isotope": "79Br", "quadrupole_coupling_size_MHz": 45.8, "highest_NQR_line_MHz": 26.2}}}, "ground_state": {"method": "r²SCAN+rVV10", "program": "dft", "energy_above_hull_meV_per_atom": 4, "magnetic_order": "ferromagnetic", "kind_of_order_is_decided_in_this_method": false}, "notes_on_the_results": {"notes": ["In 10²¹ V/m², Vzz comes out as −12.8 (asymmetry 0.56) at Np and −8.56 (asymmetry 0.93) at Pu. That isn't given as a value, since the f shell may be partly filled, and this calculation can't be relied on for which of its orbitals are filled.", "By Löwdin's projections, Br1's p orbital along the axis of Vzz holds 1.85 electrons, and the two across it 1.73 each on average; Br4's p orbital along the axis of Vzz holds 1.80 electrons, and the two across it 1.74 each on average; Br5's p orbital along the axis of Vzz holds 1.81 electrons, and the two across it 1.74 each on average. These counts move charge from anions to cations, so they compare only between sites with like neighbours, and to about 0.03 electron. In our tests an imbalance of under 0.2 electron followed the gradient poorly.", "Where the asymmetry is near 1, Vzz's sign and axis say little.", "The remaining notes are on the crystal's structure and ground state.", "The crystal's strongest bonds, judged by their lengths, formed layers before its relaxation, and now form a three-dimensional network.", "The magnetic order is undecided, since the runs disagree on how the lowest states rank.", "The magnetic order is in doubt, since the runs that ranked the orders may have filled the orbitals differently.", "An earlier run with moments ended about 38 meV per atom below the ground state that is given, in a state of the electrons that the final runs didn't find again. So the crystal's energy is probably too high by about that, and the differences between its magnetic orders are in doubt."]}, "run_times": {"this_property": ["r²SCAN+rVV10 single point with electric field gradients (14 atoms, 100 k-points, spin-polarised): 2.2 min on 16 vCPUs (Intel Xeon).", "r²SCAN+rVV10 single point (14 atoms, 100 k-points, spin-polarised): 2.7 min on 16 vCPUs (Intel Xeon).", "Together these used 78 vCPU-minutes."]}}